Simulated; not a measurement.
{"formula": "Sr3CoRuO6", "space_group": "C2/c", "property": "surface energy and band edges", "of": {"face": "(0 0 1)", "terminations": ["Sr, with O at 0.12 Å beneath it as cut", "O, with SrCo at 0.24 Å beneath it as cut"], "pattern": "2 of 2 that end so"}, "method": {"name": "r²SCAN+U (U = 2.3 eV on Co) on a slab", "program": "dft", "known_error": "Magnets with a gap are untested, and on ten faces of other crystals ionisation energies were on average 0.8 eV too low in r²SCAN and 0.4 eV off in HSE06, and up to 1.7 and 1.1 too low. No slab in those tests had a U."}, "notes": ["The slab was started in the crystal's magnetic order, and no other was tried at the face.", "The band edges are the crystal's own, and leave out the face's states in the gap, which either side may hold.", "The moments are sizes, for each element's outermost atoms, however deep those lie. Each is within a sphere whose radius is about 0.4 of its atom's shortest bond, so a change in that bond at the face changes the value by that alone.", "The cut breaks 22.8 Sr–O (2.46 to 2.76 Å), 4.6 Co–O (2.09 to 2.39 Å) and 2.3 Ru–O (2.05 Å) bonds per nm², for the two new faces together.", "The slab's two sides differ, so its energy and stress are their means, and any pair of numbers is in the order of the terminations.", "The slab is bare and stoichiometric. A learned potential (PET-OMat) chose its cut and starting positions, from which r²SCAN+U relaxed it, with its middle held. A reconstruction may have been missed.", "The remaining notes are on the crystal's structure and ground state.", "r²SCAN+U can choose the wrong magnetic order, or give one to a crystal that really has none.", "With a U, an order of the d orbitals can distort a crystal far more than it really does."], "caution": "Some of these results are doubtful; see the notes after them.", "values": {"mean_surface_energy_J_per_m2": 1.2, "ionisation_energy_eV": [2.79, 3.18], "electron_affinity_eV": [2.09, 2.49], "filled_surface_states_above_valence_top_eV": 0.17, "mean_tensile_surface_stress_averaged_over_directions_N_per_m": -0.1, "outer_atoms_move_out_from_slab_middle_A": [{"Sr": -0.22}, {"O": -0.16}], "moment_within_spheres_of_topmost_atoms_μB": [{"Ru": 0.93, "Co": 2.6}, {"Ru": 1.06, "Co": 2.47}], "their_moment_within_spheres_in_the_crystal_μB": [{"Ru": 1.1, "Co": 2.6}, {"Ru": 1.1, "Co": 2.6}]}, "structure": {"cell": {"a": 9.116, "b": 9.638, "c": 6.794, "beta": 92.68}, "sites": [["Sr", "4e", 0, 0.1148, 0.25], ["Sr", "8f", 0.1832, 0.4323, 0.3897], ["Co", "4e", 0, 0.7637, 0.25], ["Ru", "4c", 0.25, 0.25, 0], ["O", "8f", 0.0695, 0.3484, 0.0544], ["O", "8f", 0.1224, 0.0868, 0.9082], ["O", "8f", 0.2145, 0.3141, 0.7142]], "relaxed_in": "r²SCAN+U (U = 2.3 eV on Co)", "starting_structure": "a calculated one from the Materials Project", "slab": {"atoms": 132, "thickness_A": 20.4, "surface_cell": {"a": 6.63, "b": 13.27, "gamma": 86.8}}}, "ground_state": {"method": "r²SCAN+U", "program": "dft", "energy_above_hull_meV_per_atom": 0, "magnetic_order": "antiferromagnetic"}, "notes_on_the_results": {"notes": ["A calculation of the band edges in HSE06 failed.", "In the slab's middle, the orbitals that have a U started from the crystal's own filling. Near its faces they went on from a thinner slab's, which had started from that too. The free atoms were slightly shaken. Some or all of the outer Co ions ended in another filling than the crystal's. The outer ions' other fillings weren't searched, and one may lie lower.", "Another cut of this face gives 1.2 J/m², as the mean of its two sides.", "The remaining notes are on the crystal's structure and ground state.", "The crystal's relaxation began in space group R-3c with 22 atoms in the primitive cell, and didn't keep that symmetry.", "The crystal has moments on Ru, which has no U, and in our tests on such compounds the gap in r²SCAN+U was typically a third of HSE06's.", "The ground state leaves out spin–orbit coupling, which is strong on Ru, and can change or remove the moments, and with them the order and any gap."]}, "run_times": {"this_property": ["The learned potential PET-OMat, first guess at the structure, which DFT may not use (44 atoms): 10 s on 4 vCPUs (AMD EPYC).", "The learned potential PET-OMat, screening and relaxations of candidate slabs, 4 runs: from 1.7 min (at most 96 atoms, 1 face) to 9.5 min (at most 200 atoms, 9 faces) on 16 vCPUs, summing to 17 min.", "r²SCAN+U single point, 6 runs (spin-polarised, cell with vacuum): from 6.4 min (132 atoms, 15 k-points) to 2.0 h (220 atoms, 9 k-points) on 32 vCPUs (AMD EPYC), summing to 2.8 h.", "r²SCAN+U single point, 17 runs (spin-polarised): from 41 s (44 atoms, 54 k-points) to 39 min (132 atoms, 9 k-points, cell with vacuum) on 16 vCPUs, summing to 1.9 h.", "r²SCAN+U relaxation in a fixed cell, 9 runs (spin-polarised): from 6.0 min (44 atoms, 75 k-points, 6 steps) to 18 min (132 atoms, 8 k-points, cell with vacuum, 6 steps) on 16 vCPUs (AMD EPYC), summing to 98 min.", "r²SCAN+U relaxation in a fixed cell, 4 runs (spin-polarised, cell with vacuum): from 9.1 min (132 atoms, 9 k-points, 6 steps) to 32 min (220 atoms, 4 k-points, 10 steps) on 32 vCPUs (AMD EPYC), summing to 65 min.", "r²SCAN+U single point with band energies, 3 runs (spin-polarised, cell with vacuum): from 11 min (132 atoms, 15 k-points, bands at 17 k-points) to 24 min (220 atoms, 9 k-points, bands at 14 k-points) on 32 vCPUs (AMD EPYC), summing to 46 min.", "r²SCAN+U single point with band energies, 4 runs (spin-polarised): from 27 s (44 atoms, 18 k-points, bands at 1 k-point) to 14 min (132 atoms, 9 k-points, bands at 14 k-points, cell with vacuum) on 16 vCPUs (AMD EPYC), summing to 27 min.", "HSE06 single point with band energies (44 atoms, 18 k-points, bands at 4 k-points, spin-polarised): 2.4 min on 32 vCPUs (AMD EPYC).", "HSE06 single point, with its SCF unconverged, 4 runs (spin-polarised, cell with vacuum): from 26 min (88 atoms, 4 k-points) to 48 min (132 atoms, 4 k-points) on 32 vCPUs (AMD EPYC), summing to 2.5 h.", "HSE06 single point, out of memory (132 atoms, 4 k-points, spin-polarised, cell with vacuum): 96 s on 16 vCPUs (AMD EPYC).", "HSE06 single point, unfinished, 4 runs (88 atoms, spin-polarised, cell with vacuum): from 5.0 h to 6.3 h (both of those: 4 k-points) on 32 vCPUs (AMD EPYC), summing to 24 h.", "Together these used 1056 vCPU-hours.", "These runs were for 5 cuts of its faces together."]}}